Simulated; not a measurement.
{"formula": "MgHfAu4", "space_group": "C2/m", "property": "orbital make-up of the electronic states", "method": {"name": "r²SCAN, with Löwdin's projections of the states", "program": "our DFT code", "known_error": "In our tests on 61 crystals, our DFT code and VASP agreed within 0.05 eV on a centre and 1 point on a share nine times in ten, but another choice of orbitals often changes a share by 10 to 60% of itself, and typically moves a centre by 0.1 eV, or by 0.3 for an early metal's d and 0.7 for a metal's p."}, "notes": ["Our DFT code projects the states on free atoms' orbitals, made orthogonal by Löwdin's method, and our own script averages over energy, so counts and shares are approximate.", "A shell's centre is the mean energy of the middle 80% of its filled states, over all its element's atoms, and its marks are the means around their 10% and 90% points. Its count includes its share of the bonds, so a formally empty shell has one too.", "Energies are from the Fermi level, and states are counted down to −12 eV, or −17 for Hf 5d. A shell may have gaps between its marks, so its centre is a mean and needn't be a level. Weight in a distant band can pull a mark far out, and the centre too.", "Densities of states are of both spins, and are converged to about 5%, except beside narrow peaks and in dips. Those at the Fermi level are averaged over about 0.1 eV, so beside a steep edge they take in its tail.", "These states are calculated without spin–orbit coupling, which would split Au 5d and Hf 5d."], "caution": "Some of these results are doubtful; see the notes after them.", "values": {"filled_shells": {"Hf 5d": {"electrons_per_atom": 3.2, "centre_eV": -3.17, "lower_mark_eV": -6.6, "upper_mark_eV": -0.4}, "Au 5d": {"electrons_per_atom": 9.7, "centre_eV": -4.97, "lower_mark_eV": -6.5, "upper_mark_eV": -3.4}}, "states_at_the_fermi_level_per_eV_per_atom": 0.3, "mean_states_per_eV_per_atom_in_ranges_from_the_fermi_level": {"−1.5 to 0 eV": 0.35, "−0.3 to 0 eV": 0.34, "0 to 0.3 eV": 0.3, "0 to 1.5 eV": 0.28}, "shares_at_the_fermi_level_percent": {"Hf 5d": 36, "Au 5d": 10, "the rest": 54}, "states_at_the_fermi_level_per_eV_per_atom_of_its_element": {"Hf 5d": 0.66, "Au 5d": 0.044}}, "structure": {"cell": {"a": 9.398, "b": 3.503, "c": 7.045, "beta": 111.59}, "sites": [["Mg", "2a", 0, 0, 0], ["Hf", "2c", 0, 0, 0.5], ["Au", "4i", 0.3366, 0, 0.6676], ["Au", "4i", 0.3374, 0, 0.169]], "relaxed_in": "r²SCAN", "starting_structure": "a calculated one from the Alexandria database"}, "ground_state": {"method": "r²SCAN", "program": "our DFT code", "energy_above_hull_meV_per_atom": 0, "magnetic_order": "none"}, "notes_on_the_results": {"notes": ["Within 1.5 eV of the Fermi level the density of states, per eV and atom and averaged over about 0.1 eV, is highest (0.52) at the upper end of that range. Within 1.5 eV of the Fermi level it is lowest (0.15) at +0.60 eV.", "The rest of the states lies in shells that aren't named, such as most elements' outer s, or in no orbital, as between the atoms. At the Fermi level it is so large that the named shells are a poor description. Most metals' empty p shells aren't projected on, so their neighbours' counts and shares take in part of that weight."]}, "run_times": {"this_property": ["Our DFT code, r²SCAN single point with density of states (6 atoms, 726 k-points, 4,000-point k-mesh for the density of states): 46 s on 16 vCPUs (AMD EPYC)."]}}